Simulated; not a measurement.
{"formula": "In3PO4", "space_group": "P6_3", "property": "electronic permittivity and Born charges", "method": {"name": "HSE06 perturbation theory, with the ions held, on the structure from r²SCAN", "program": "dft", "known_error": "In our tests of HSE06 on 19 crystals without moments, the electronic permittivity was typically 2% from the measured one, and at worst 35% too low."}, "notes": ["The indices and the reflectance, at normal incidence, hold well below the gap and above the vibrations, and the polarisability is by Clausius and Mossotti's relation. A single permittivity is a mean over directions, and the single index and the reflectance follow from the mean electronic permittivity. The principal indices are listed lowest first, and the birefringence is their spread.", "Tensors have x along a and y in the plane of a and b, and a Born tensor is that of the atom at its site's listed position, with a row for each direction of the field. An element's sites are numbered in the structure's order.", "The structure's stability wasn't tested in HSE06.", "The remaining notes are on the crystal's structure and ground state.", "The gap of an oxide of Zn, Cd, In or tetravalent Sn in r²SCAN is often half the real one."], "caution": "Some of these results are doubtful; see the notes after them.", "structure": {"cell": {"a": 8.324, "c": 4.835}, "sites": [["In", "6c", 0.0871, 0.351, 0], ["P", "2b", "1/3", "2/3", 0.5107], ["O", "2b", "1/3", "2/3", 0.1896], ["O", "6c", 0.1319, 0.5513, 0.6177]], "relaxed_in": "r²SCAN", "starting_structure": "a calculated one, made by putting other elements into a structure from the Materials Project or the Crystallography Open Database and relaxing it with the learned potential PET-OMat"}, "values": {"electronic_permittivity": 6.4, "refractive_index": 2.53, "principal_refractive_indices": [2.373, 2.373, 2.815], "birefringence": 0.441, "reflectance_below_the_gap": 0.188, "electronic_polarisability_Å3_per_formula_unit": 22.3, "electronic_permittivity_tensor": [[5.63, 0, 0], [0, 5.63, 0], [0, 0, 7.92]], "born_charges_e": [{"site": "In", "mean": 2.14, "tensor": [[1.84, -0.36, -0.1], [-0.44, 2.86, -0.19], [-0.14, -0.16, 1.71]]}, {"site": "P", "mean": 4.04, "tensor": [[3.74, 0.08, 0], [-0.08, 3.74, 0], [0, 0, 4.64]]}, {"site": "O1", "mean": -2.61, "tensor": [[-2.42, -0.05, 0], [0.05, -2.42, 0], [0, 0, -2.98]]}, {"site": "O2", "mean": -2.62, "tensor": [[-3.05, 0.03, 0.05], [0.12, -2.53, 0.76], [-0.1, 0.98, -2.26]]}]}, "ground_state": {"method": "r²SCAN", "program": "dft", "energy_above_hull_meV_per_atom": 51, "magnetic_order": "none"}, "notes_on_the_results": {"notes": ["Those differ slightly, which adds to the error of any difference between the runs, and can by itself fail a check.", "The field's k-mesh was a little too coarse. So HSE06's response is corrected by two thirds of the change that r²SCAN shows from that mesh to a converged one, since HSE06's electronic permittivity changed by about that share in our tests. Uncorrected, the mean electronic permittivity is 6.29.", "Where the gap without exact exchange is narrow or closed, as it is here, HSE06's electronic permittivity can be far off."]}, "run_times": {"this_property": ["HSE06 single point (16 atoms, 36 k-points): 21 s on 16 vCPUs (AMD EPYC).", "HSE06 DFPT permittivity and Born charges with their ground state (16 atoms, 36 k-points): 9.9 min on 32 vCPUs (AMD EPYC).", "r²SCAN DFPT permittivity and Born charges with their ground state (16 atoms, 36 k-points): 53 s on 16 vCPUs (AMD EPYC).", "r²SCAN DFPT permittivity and Born charges with their ground state (16 atoms, 96 k-points, further k-points of its own for the field's response): 44 s on 16 vCPUs (AMD EPYC).", "Together these used 5.8 vCPU-hours."]}}